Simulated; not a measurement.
{"formula": "ThTaN3", "space_group": "Pm-3m", "property": "refractive index and optical absorption", "method": {"name": "r²SCAN with spin–orbit coupling, by independent particles, with the shift that would give HSE06's gap without the coupling, and without excitons, local fields or phonons", "program": "dft"}, "notes": ["Optical spectrum by independent particles, in the DFT code with r²SCAN and spin–orbit coupling, on the structure that r²SCAN relaxed, without excitons, local fields or phonons. Each transition is smeared by 0.1 eV, which limits how well an onset is placed.", "The remaining notes are on the crystal's structure and ground state.", "A real form can lie above another if it is made at high pressure or temperature. DFT can also misrank two forms, as r²SCAN puts rutile above anatase, and hcp Co above bcc.", "The ground state's two gaps alone don't show whether spin–orbit coupling has inverted the bands.", "With spin–orbit coupling a gap in r²SCAN is usually too narrow, unless the bands are inverted, so it needn't be nearer the real one than the gap without."], "caution": "Some of these results are doubtful; see the notes after them.", "values": {"refractive_index_at_589_nm": null, "onset_of_direct_absorption_at_1_per_μm_eV": null}, "structure": {"cell": {"a": 4.044}, "sites": [["Th", "1a", 0, 0, 0], ["Ta", "1b", 0.5, 0.5, 0.5], ["N", "3c", 0, 0.5, 0.5]], "relaxed_in": "r²SCAN", "starting_structure": "a calculated one from the Materials Project"}, "ground_state": {"method": "r²SCAN", "program": "dft", "energy_above_hull_meV_per_atom": 227, "magnetic_order": "none"}, "notes_on_the_results": {"notes": ["Since the unshifted direct gap with the coupling is so narrow, none of the figures in these notes is given as a value.", "Every transition is moved up by 0.50 eV, which without the coupling would make the least direct gap 0.90 eV, as in HSE06. The coupling narrows r²SCAN's least direct gap by 0.27 eV, to 0.13 eV, which the shift makes 0.62 eV. It narrows r²SCAN's band gap by 0.27 eV, and the same change turns the 0.90 eV in HSE06 into 0.62 eV.", "Averaged over polarisations, absorption reaches 1 per μm (10⁴ cm⁻¹) at 0.63 eV, which is 0.01 eV above the band gap of 0.62 eV, and 10 per μm at 1.27 eV. At 589 nm (2.10 eV) it is 19 per μm.", "Up to 8 eV, the mean ε₂, smoothed by 0.1 eV, has peaks of 7.9 at 1.5 eV, 15 at 4.2 eV and 8.2 at 7.0 eV.", "With the ions held, the mean permittivity is 14.26 in the static limit, for a long-wave index of 3.78. At 589 nm the refractive index is 3.19. That photon's energy lies above the direct gap, so the index there is the real part of a complex one, and can change fast with the wavelength. The index doesn't rise from 656 nm to 486, where it is 3.34 and 3.29, so it has no Abbe number.", "Sunlight (AM1.5G) offers 61.4 mA/cm² above the band gap of 0.62 eV, of which a film 500 nm thick on a mirror, with no reflection at its front, absorbs 60.5. With only the radiative loss of a perfect absorber with that gap, the film's efficiency would be 19.7%.", "Without the coupling, by the same functional and shift, absorption would reach 1 per μm at 0.90 eV, which is at its band gap of 0.90 eV; at 589 nm the absorption would be 19 per μm and the index 3.23; the film's efficiency would be 28.9%.", "The shift exceeds the unshifted direct gap with the coupling, so the strength of the absorption near the edge is uncertain. With the coupling the unshifted direct gap is under 0.15 eV. In this sum one k-point at so narrow a gap stands for its whole cell of the mesh, or is missed, so the absorption near the edge and the permittivity can be out several times over.", "The remaining notes are on the crystal's structure and ground state.", "The crystal lies 227 meV per atom above another structure of this formula, one from the Materials Project in space group Pnma.", "In r²SCAN, a gap as narrow as this crystal's is often half the real one, or less."], "on_the_method": {"known_error": "Our tests don't cover a spectrum that fails its checks."}}, "run_times": {"this_property": ["r²SCAN single point (5 atoms, 128 k-points): 3 s on 4 vCPUs (AMD EPYC).", "HSE06 single point (5 atoms, 256 k-points): 8 s on 16 vCPUs (AMD EPYC).", "HSE06 single point (5 atoms, 256 k-points): 12 s on 16 vCPUs (AMD EPYC).", "r²SCAN+SOC single point with band energies (5 atoms, 256 k-points, with a search for the band edges over many further k-points): 11 s on 4 vCPUs (AMD EPYC).", "r²SCAN+SOC single point with independent-particle optics (5 atoms, 500 k-points, 62,500-point k-mesh for the optics, 66 empty bands): 6.5 min on 16 vCPUs (AMD EPYC).", "r²SCAN single point with independent-particle optics (5 atoms, 500 k-points, 62,500-point k-mesh for the optics, 33 empty bands): 41 s on 16 vCPUs (AMD EPYC).", "r²SCAN single point with independent-particle optics (5 atoms, 500 k-points, 33 empty bands, k·p interpolation between the k-points): 39 s on 4 vCPUs (AMD EPYC).", "Together these used 2.0 vCPU-hours."]}}